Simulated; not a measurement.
{"material": "amorphous SiO₂/largely crystalline HfO₂ with an oxide layer of 50% Po and 50% Ta", "family": "dipole layers between amorphous silica and largely crystalline hafnia", "design": {"dopant": "Po", "codopant": "Ta", "share": 50}, "added_cations_1e14_per_cm2": {"Po": 3.63, "Ta": 3.63}, "method": "Learned potentials made this structure. NEP89 quenched the two films, and PET-MAD relaxed them, and then, with every mass set to 25 u, melted the middle of the stack at 5000 K, held it at 3200 K for 4.5 ps, cooled it to 1400 K in 9 ps and then to 100 K, and relaxed it. r²SCAN at 500 eV (PAW, Γ point, dipole correction) then relaxed it for up to 12 steps, towards 0.12 eV/Å. Atoms tagged 0 stayed where the potentials put them, and those tagged 2 moved as one body. The undoped stacks' and crystalline oxides' values were calculated beforehand in the DFT code, with the same PAW files. A threshold shift is the vacuum step of a blank, which is the same stack with a layer of HfO₂, less this stack's.", "check_against_measurements": "This method missed its check: for six elements, differences between mean shifts were 0.32 V off, where 0.25 was allowed and predicting no change gives 0.44. That supports a large change's direction, and not its size. The other quantities are unchecked. No measured shift was compared for Po.", "limits": "There is no silicon channel, gate metal or fixed charge, and the layer was put at the interface by hand. The potentials have no explicit long-range electrostatics. PET-MAD's energies favour large dipoles more than r²SCAN's do, so it probably exaggerates differences between layers. The slab's free faces can set its gap. The melt's height is fixed by an assumed volume for each oxide, which the added thickness mostly repeats.", "note": "This is one small glass. Its step scatters from glass to glass by 0.6 to 1.2 V, depending on the layer, so only the mean of many is a prediction. A state's shares are as the DFT code divides it among the atoms, and another division would give other shares.", "zero_of_the_shifts": "The blank only adds HfO₂ to HfO₂, which should shift nothing, yet its vacuum step lies 0.26 ± 0.05 V from that of the stack with no layer, for an unknown cause. So the zero of these shifts is unsure by about that much, and those from the blank were mostly more negative than the measured ones.", "threshold_shift_of_all_cells_V": {"mean": -0.796, "standard_error": 0.076, "cells": 125, "mean_from_the_stack_with_no_layer": -0.512}, "r2SCAN": {"vacuum_step_hafnia_less_silica_eV": -0.116, "slab_gap_eV": 2.972, "highest_filled_state_shares": {"O": 0.94, "Si": 0.0, "Hf": 0.06, "Po": 0.0, "Ta": 0.0}, "lowest_empty_state_shares": {"O": 0.46, "Si": 0.04, "Hf": 0.01, "Po": 0.49, "Ta": 0.0}, "threshold_shift_V": -1.161, "largest_force_left_eV_per_angstrom": 0.101, "dopants": {"Po": {"effective_coordination_number": 3.56, "oxygen_bond_angstrom": 2.067, "share_of_its_oxygens_on_Si": 0.29, "share_of_its_oxygens_on_Hf": 0.5}, "Ta": {"effective_coordination_number": 5.4, "oxygen_bond_angstrom": 1.954, "share_of_its_oxygens_on_Si": 0.19, "share_of_its_oxygens_on_Hf": 0.67}}, "Si_O_Si_bridges": 44, "oxygens_on_one_Si": 8, "O_O_bonds": 0}, "structure_from_the_learned_potentials": {"cell_angstrom": [10.5, 10.5, 30.0], "elements": "O O O O O O Si O Si Si Si O O O O O Si Si Si O O O O O O Si Si Si O O O Si O O O O Si O O O O Si O O O O Si Si O O Si Si O O Si O O O O O Si Si Si Si O O O Si O O O Si O O Hf O O Hf Hf Hf O O O Hf O O O O Hf O O O Hf O O Hf O O O O Hf O Hf O O Hf O O O O O O Hf Hf Hf O Hf Hf O O O Hf Hf O Hf O O O Hf O Hf O O O O O O O O Hf Hf O O Hf Po O O O Po Po O Po O O O Ta O O O O O Ta O O Ta Ta O O O O", "tags": "01000110010010111010110110011101111010000110111101110000110000011010101022221112112112212212212122211122122221112211111112221112121121212122221111111111111111111111111111", "positions_angstrom": [[2.609, 7.785, 8.37], [5.976, 1.172, 14.661], [5.663, 5.964, 8.587], [4.306, 8.141, 6.422], [8.296, 1.01, 6.259], [6.336, 7.947, 12.209], [9.479, 10.45, 12.041], [8.242, 5.737, 7.582], [5.286, 4.387, 8.521], [9.668, 2.943, 11.875], [10.488, 8.053, 6.536], [6.395, 3.799, 7.512], [3.28, 3.335, 11.618], [2.153, 3.563, 5.802], [5.345, 3.76, 10.04], [1.56, 9.842, 9.012], [1.901, 4.173, 11.682], [8.825, 5.439, 6.096], [1.304, 8.246, 9.13], [3.838, 4.085, 7.859], [4.486, 1.326, 9.985], [1.954, 5.671, 12.271], [0.274, 1.742, 6.092], [8.67, 3.926, 12.694], [6.561, 1.422, 17.681], [6.728, 1.001, 6.589], [0.624, 3.317, 6.336], [0.73, 9.14, 14.149], [7.514, 7.366, 9.912], [0.022, 10.485, 10.834], [6.477, 1.127, 8.217], [5.569, 0.332, 9.31], [2.207, 5.361, 14.946], [6.464, 9.993, 10.374], [5.352, 1.998, 12.27], [6.797, 8.0, 7.606], [0.601, 3.339, 9.423], [1.538, 8.068, 6.018], [9.853, 0.628, 8.286], [2.889, 5.972, 6.347], [6.051, 10.086, 6.165], [1.039, 6.995, 12.067], [1.305, 1.886, 9.551], [4.785, 4.361, 5.442], [7.687, 6.063, 14.157], [1.495, 4.456, 10.131], [4.591, 2.626, 10.981], [0.529, 0.485, 9.408], [9.567, 6.902, 5.798], [9.67, 3.258, 10.246], [5.225, 8.373, 13.454], [7.139, 8.654, 10.957], [9.976, 4.324, 5.766], [4.895, 9.647, 8.487], [7.15, 6.618, 8.399], [6.222, 2.207, 5.605], [1.68, 10.061, 15.093], [1.137, 7.586, 10.565], [7.487, 4.775, 5.333], [0.604, 3.731, 7.891], [3.409, 4.463, 6.325], [5.507, 8.925, 7.168], [6.265, 3.812, 5.891], [4.881, 0.959, 13.463], [1.45, 8.224, 13.026], [0.049, 7.833, 8.188], [5.702, 4.726, 19.033], [2.859, 7.511, 6.787], [8.471, 9.246, 11.656], [9.984, 9.557, 6.187], [3.089, 7.81, 16.247], [9.77, 0.587, 6.68], [8.993, 3.596, 22.653], [2.0, 8.847, 22.66], [7.244, 10.26, 23.138], [3.744, 1.201, 24.667], [0.304, 4.855, 21.028], [1.286, 4.505, 16.551], [1.84, 3.464, 20.494], [5.495, 2.348, 24.241], [1.221, 4.215, 18.701], [5.676, 8.459, 15.032], [3.749, 8.892, 24.618], [0.468, 0.732, 19.46], [7.534, 5.813, 17.127], [1.996, 6.125, 22.85], [7.246, 6.451, 24.662], [4.711, 1.935, 19.588], [7.245, 5.01, 23.137], [1.996, 3.597, 22.656], [10.127, 10.086, 13.456], [5.498, 3.594, 22.654], [3.745, 10.26, 23.142], [7.096, 7.541, 20.231], [8.995, 8.845, 22.656], [7.456, 5.909, 19.084], [0.247, 6.451, 24.664], [5.494, 0.873, 22.852], [7.246, 1.202, 24.663], [5.197, 7.201, 17.837], [8.063, 4.719, 15.68], [0.716, 3.226, 12.332], [8.994, 2.348, 24.238], [3.747, 3.642, 24.612], [0.278, 7.507, 20.747], [1.998, 7.596, 24.242], [1.996, 0.874, 22.852], [0.245, 1.202, 24.665], [3.747, 6.449, 24.663], [3.669, 4.496, 20.77], [9.172, 7.175, 19.019], [5.174, 9.63, 18.833], [0.245, 10.262, 23.141], [3.746, 5.01, 23.136], [8.996, 8.737, 20.428], [9.458, 9.857, 18.737], [5.661, 3.321, 20.521], [4.031, 5.898, 19.003], [7.35, 4.793, 21.002], [2.265, 1.626, 19.933], [0.132, 2.263, 20.836], [5.496, 7.597, 24.238], [1.996, 2.348, 24.24], [0.245, 8.893, 24.616], [5.631, 8.872, 20.592], [4.17, 7.384, 20.495], [3.278, 5.181, 17.29], [8.995, 0.872, 22.85], [2.286, 8.265, 20.675], [5.494, 8.845, 22.653], [3.615, 0.468, 18.879], [7.341, 9.925, 21.042], [5.496, 6.122, 22.848], [9.391, 1.915, 18.698], [7.243, 8.893, 24.613], [1.771, 0.826, 17.6], [7.246, 3.644, 24.614], [3.768, 9.949, 21.011], [0.242, 3.644, 24.611], [0.245, 5.012, 23.138], [8.996, 7.597, 24.241], [8.996, 6.124, 22.85], [0.099, 10.055, 21.046], [8.91, 3.249, 20.51], [8.43, 0.724, 17.274], [7.29, 2.221, 20.565], [7.91, 2.715, 16.06], [9.987, 6.577, 12.356], [8.105, 5.85, 12.282], [1.243, 8.354, 16.934], [2.009, 9.472, 19.17], [3.988, 6.089, 15.394], [4.888, 9.905, 12.981], [1.515, 2.67, 15.71], [4.13, 7.203, 13.441], [5.413, 8.898, 16.947], [9.122, 4.708, 19.096], [4.05, 10.283, 16.782], [8.998, 1.496, 12.165], [4.079, 2.29, 16.652], [9.996, 4.638, 15.802], [2.612, 1.216, 15.883], [0.64, 6.436, 17.42], [0.056, 8.13, 15.242], [5.916, 2.404, 16.09], [0.185, 6.024, 19.392], [2.113, 6.554, 19.487], [3.454, 1.332, 14.09], [7.168, 9.384, 17.113], [5.903, 4.141, 15.437]]}, "structure_after_r2SCAN": {"cell_angstrom": [10.5, 10.5, 30.0], "elements": "O O O O O O Si O Si Si Si O O O O O Si Si Si O O O O O O Si Si Si O O O Si O O O O Si O O O O Si O O O O Si Si O O Si Si O O Si O O O O O Si Si Si Si O O O Si O O O Si O O Hf O O Hf Hf Hf O O O Hf O O O O Hf O O O Hf O O Hf O O O O Hf O Hf O O Hf O O O O O O Hf Hf Hf O Hf Hf O O O Hf Hf O Hf O O O Hf O Hf O O O O O O O O Hf Hf O O Hf Po O O O Po Po O Po O O O Ta O O O O O Ta O O Ta Ta O O O O", "tags": "01000110010010111010110110011101111010000110111101110000110000011010101022221112112112212212212122211122122221112211111112221112121121212122221111111111111111111111111111", "positions_angstrom": [[2.609, 7.785, 8.37], [6.44, 1.203, 14.524], [5.663, 5.964, 8.587], [4.306, 8.141, 6.422], [8.296, 1.01, 6.259], [6.704, 7.943, 12.194], [9.712, 10.465, 12.057], [8.242, 5.737, 7.582], [5.286, 4.387, 8.521], [9.838, 2.944, 11.924], [10.488, 8.053, 6.536], [6.395, 3.799, 7.512], [3.424, 3.296, 11.645], [2.153, 3.563, 5.802], [5.41, 3.736, 10.007], [1.557, 9.839, 8.917], [2.078, 4.186, 11.682], [8.825, 5.439, 6.096], [1.31, 8.258, 9.12], [3.838, 4.085, 7.859], [4.558, 1.272, 10.04], [2.218, 5.71, 12.193], [0.274, 1.742, 6.092], [8.843, 3.971, 12.69], [7.105, 1.351, 17.573], [6.728, 1.001, 6.589], [0.624, 3.317, 6.336], [1.042, 9.137, 14.168], [7.634, 7.345, 9.86], [0.256, 10.648, 10.862], [6.477, 1.127, 8.217], [5.622, 0.296, 9.318], [2.81, 5.1, 14.827], [6.598, 9.95, 10.3], [5.624, 2.04, 12.202], [6.797, 8.0, 7.606], [0.728, 3.328, 9.415], [1.538, 8.068, 6.018], [9.853, 0.628, 8.286], [2.889, 5.972, 6.347], [6.051, 10.086, 6.165], [1.293, 7.036, 12.083], [1.452, 1.884, 9.394], [4.785, 4.361, 5.442], [8.039, 6.106, 14.198], [1.647, 4.424, 10.123], [4.724, 2.603, 10.983], [0.601, 0.524, 9.352], [9.567, 6.902, 5.798], [9.833, 3.196, 10.284], [5.588, 8.395, 13.406], [7.366, 8.668, 10.882], [9.976, 4.324, 5.766], [4.895, 9.647, 8.487], [7.15, 6.618, 8.399], [6.222, 2.207, 5.605], [2.001, 10.113, 15.034], [1.194, 7.64, 10.578], [7.487, 4.775, 5.333], [0.604, 3.731, 7.891], [3.409, 4.463, 6.325], [5.507, 8.925, 7.168], [6.265, 3.812, 5.891], [5.277, 0.963, 13.402], [1.78, 8.248, 13.021], [0.049, 7.833, 8.188], [6.354, 4.656, 18.963], [2.859, 7.511, 6.787], [8.728, 9.298, 11.492], [9.984, 9.557, 6.187], [3.394, 7.729, 16.025], [9.77, 0.587, 6.68], [9.687, 3.444, 22.588], [2.694, 8.695, 22.595], [7.938, 10.109, 23.073], [4.438, 1.049, 24.602], [1.013, 4.696, 20.976], [1.844, 4.411, 16.488], [2.531, 3.291, 20.443], [6.189, 2.196, 24.176], [1.913, 4.059, 18.645], [6.13, 8.494, 14.937], [4.443, 8.74, 24.553], [1.066, 0.62, 19.398], [8.152, 5.704, 17.106], [2.691, 5.973, 22.785], [7.94, 6.3, 24.597], [5.283, 1.887, 19.505], [7.939, 4.858, 23.072], [2.69, 3.445, 22.591], [10.356, 9.976, 13.435], [6.192, 3.442, 22.589], [4.439, 10.108, 23.076], [7.736, 7.424, 20.116], [9.689, 8.693, 22.591], [8.162, 5.762, 19.063], [0.941, 6.299, 24.6], [6.188, 0.721, 22.788], [7.94, 1.05, 24.598], [5.651, 7.165, 17.616], [8.62, 4.664, 15.607], [0.882, 3.279, 12.355], [9.688, 2.196, 24.173], [4.441, 3.491, 24.547], [0.955, 7.348, 20.728], [2.692, 7.444, 24.177], [2.69, 0.723, 22.787], [0.939, 1.051, 24.6], [4.441, 6.298, 24.598], [4.337, 4.384, 20.707], [9.854, 7.043, 18.989], [5.878, 9.569, 18.759], [0.94, 10.11, 23.076], [4.44, 4.858, 23.071], [9.677, 8.61, 20.373], [10.089, 9.739, 18.646], [6.294, 3.228, 20.45], [4.671, 5.794, 18.912], [8.025, 4.658, 20.926], [2.888, 1.412, 19.948], [0.779, 2.137, 20.759], [6.19, 7.445, 24.173], [2.69, 2.196, 24.175], [0.939, 8.741, 24.551], [6.311, 8.766, 20.526], [4.858, 7.279, 20.366], [3.858, 5.137, 17.191], [9.69, 0.72, 22.785], [2.947, 8.126, 20.605], [6.188, 8.693, 22.588], [4.243, 0.337, 18.868], [8.038, 9.786, 20.967], [6.19, 5.97, 22.783], [9.949, 1.797, 18.656], [7.937, 8.742, 24.548], [2.32, 0.7, 17.61], [7.94, 3.493, 24.549], [4.434, 9.814, 20.913], [0.937, 3.492, 24.546], [0.939, 4.86, 23.073], [9.69, 7.445, 24.176], [9.69, 5.972, 22.785], [0.796, 9.89, 20.959], [9.544, 3.097, 20.462], [8.988, 0.669, 17.209], [7.9, 2.101, 20.504], [8.442, 2.657, 15.955], [10.283, 6.585, 12.498], [8.409, 5.929, 12.334], [1.676, 8.237, 16.934], [2.672, 9.253, 19.04], [4.461, 6.063, 15.338], [5.286, 9.92, 12.888], [1.94, 2.53, 15.767], [4.521, 7.214, 13.39], [6.014, 8.878, 16.872], [9.817, 4.565, 19.048], [4.565, 10.164, 16.74], [9.2, 1.494, 12.288], [4.592, 2.196, 16.567], [10.554, 4.599, 15.706], [3.082, 1.111, 15.876], [1.234, 6.306, 17.391], [0.428, 8.127, 15.282], [6.426, 2.372, 16.017], [0.864, 5.872, 19.387], [2.773, 6.415, 19.435], [3.864, 1.277, 14.064], [7.799, 9.343, 16.948], [6.405, 4.123, 15.431]]}, "run_times": ["melt and quench of 2 cells with the learned potential PET-MAD, 64 runs (170 atoms): 2,126 to 9,686 s each on 4 vCPUs (AMD EPYC, Intel Xeon).", "r²SCAN relaxation, 126 runs (170 atoms): 477 to 2,727 s each on 16 vCPUs (AMD EPYC, Intel Xeon).", "HSE06 single point, 4 runs (170 atoms): 732 to 1,342 s each on 16 vCPUs (AMD EPYC, Intel Xeon)."]}